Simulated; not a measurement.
{"formula": "ErGa3", "space_group": "Pm-3m", "property": "relaxed structure and formation energy", "method": {"name": "r²SCAN", "program": "our DFT code", "known_error": "On compounds of trivalent lanthanides with 4f in the core in our tests, it missed measured volumes by 1.5% and five formation enthalpies by 0.1 eV per atom on average. Its competing phases and elements may have used one too. Put on one zero, their energies agreed within 0.13 meV per atom in nine of ten, but about one magnetic run in fifty ended in another state."}, "notes": ["A learned potential took the relaxation's first steps, and DFT finished it. No distortion of lower symmetry was looked for, except any that an order of spins or orbitals brings, so the crystal may be unstable against one.", "The hull is built from a list of measured and predicted phases of these elements, in the same method. Most of those were relaxed by a learned potential and then loosely by DFT, which in a few left the potential's cell as it was.", "The states at the Fermi level are averaged over about 0.1 eV.", "A real form can lie above another if it is made at high pressure or temperature. DFT can also misrank two forms, as r²SCAN puts rutile above anatase, and hcp Co above bcc.", "Er is calculated as trivalent, with its 4f electrons held in the core, so their moment and levels are left out. Its PAW file is pslibrary's, regenerated with an added f projector that was set by agreement with VASP.", "Holding 4f in the core leaves false steps in formation energy from one lanthanide to the next. The energy above the hull mostly cancels these steps. A frozen 4f shell overstates the lanthanides' contraction. In our r²SCAN tests against measured cells, insulators' volumes were typically 2% too large with Pr or Nd and 1 to 2% too small with Dy to Tm, against 0.5% too large with Y, La or Lu."], "caution": "Some of these results are doubtful; see the notes after them.", "values": {"formation_energy_eV_per_atom": -0.545, "energy_above_hull_meV_per_atom": 16, "band_gap_eV": 0.0, "states_at_fermi_level_per_eV_per_atom": 0.42, "unenhanced_sommerfeld_coefficient_mJ_per_K2_per_mol_of_atoms": 0.98, "density_g_per_cm3": 8.41, "volume_Å3_per_atom": 18.57, "magnetic_order_without_4f_moments": "none", "dimensions_of_bonding": 3, "is_polar": false, "nearest_neighbours_Å": {"Er–Ga": 2.97}, "neighbours": {"Er": "12 Ga at 2.97 Å [cuboctahedron]", "Ga": "4 Er at 2.97 Å and 8 Ga at 2.97 Å [cuboctahedron]"}, "lowest_mixture_of_other_formulas": [{"formula": "ErGa2", "space_group": "P6/mmm", "share_of_atoms": 0.562, "formation_energy_eV_per_atom": -0.731, "structure_is_from": "the Materials Project"}, {"formula": "ErGa6", "space_group": "P4/nbm", "share_of_atoms": 0.438, "formation_energy_eV_per_atom": -0.324, "structure_is_from": "the Materials Project"}], "energy_above_that_mixture_meV_per_atom": 8}, "measured": ["Measured at an unlisted temperature: a = 4.211 Å (Yatsenko et al., Journal of the Less-Common Metals 64, 185, 1979; COD 1525486). The relaxed volume is 0.5% smaller.", "The measured magnetic order is antiferromagnetic, in a modulated pattern (quoted by Biasini et al., Physical Review B, 2002). The calculation holds the 4f electrons of Er in the core, and so leaves out their moments.", "A real order can be non-collinear, or repeat over a longer distance than any of the few arrangements that are calculated.", "Measured: formation enthalpy -0.5348 eV/atom (high-temperature direct synthesis calorimetry).", "Measured: formation enthalpy -206.4 kJ/mol (high-temperature direct synthesis calorimetry).", "Measured: formation enthalpy -206.4 kJ/mol, or -0.5348 eV/atom (high-temperature direct synthesis calorimetry).", "Measured: volume 18.67 Å³/atom (diffraction)."], "structure": {"cell": {"a": 4.204}, "sites": [["Er", "1a", 0, 0, 0], ["Ga", "3c", 0, 0.5, 0.5]], "relaxed_in": "r²SCAN", "before_relaxation": {"source": "a measured one from the Crystallography Open Database", "space_group": "Pm-3m", "cell": {"a": 4.211}, "sites": [["Er", "1a", 0, 0, 0], ["Ga", "3c", 0, 0.5, 0.5]]}}, "notes_on_the_results": {"notes": ["The formation energy is relative to hcp Er (taken without spin, though weak 5d moments would lower it by about 20 meV per atom) and α-Ga.", "The crystal lies 16 meV per atom above another structure of this formula, one built by analogy with a form of DyGa₃, in space group P6_3/mmc. That structure has a formation energy of −0.561 eV per atom and 18.5 Å³ per atom, and is listed with 40 atoms in its primitive cell. On its own mesh of k-points, that structure's gap is zero in r²SCAN.", "The relaxed crystal is itself among the listed phases, one from the Materials Project, and the Materials Project or the COD lists a sample in its space group.", "No moments survive from a start with parallel spins."]}, "run_times": {"relaxation_and_ground_state": ["Our DFT code, r²SCAN single point, 3 runs (4 atoms): from 5 s (500 k-points, light settings) to 9 s (108 k-points, spin-polarised) on 4 vCPUs (AMD EPYC), summing to 20 s.", "Our DFT code, r²SCAN relaxation, 2 runs (4 atoms): 8 s (500 k-points, 5 steps) and 13 s (2,916 k-points, 4 steps) on 4 vCPUs (AMD EPYC).", "Our DFT code, r²SCAN single point with band energies (4 atoms, 686 k-points, bands at 118 k-points): 9 s on 4 vCPUs (AMD EPYC).", "Together these used 3.3 vCPU-minutes."]}}